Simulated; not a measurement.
{"formula": "Zr3Au", "space_group": "Pm-3n", "property": "relaxed structure and ground state", "method": {"name": "PBE", "program": "VASP 6.6.1", "in_general": "The crystal is relaxed with density functional theory in VASP, a plane-wave PAW code, using PBE, a GGA functional, with spin. DFT starts from a learned potential's guess (PET-MAD or PET-OMat) where that lies near the starting structure, and from the starting structure too where the guess goes far. A few collinear magnetic orders are tried wherever a moment survives, and the relaxation keeps the starting symmetry unless such an order lowers it. All this is at 0 K, for perfectly ordered crystals, without zero-point energy, spin–orbit coupling, a Hubbard U or long-range dispersion forces. VASP gives the energies, forces and stresses, and our own optimiser moves the atoms and the cell, with the stress corrected for the finite cutoff."}, "structure": {"cell": {"a": 5.522}, "sites": [["Zr", "6c", 0.25, 0, 0.5], ["Au", "2a", 0, 0, 0]], "relaxed_in": "PBE", "starting_structure": "a measured one from the Crystallography Open Database", "before_relaxation": {"space_group": "Pm-3n", "cell": {"a": 5.486}, "sites": [["Zr", "6c", 0.25, 0, 0.5], ["Au", "2a", 0, 0, 0]]}}, "values": {"volume_Å3_per_atom": 21.04, "density_g_per_cm3": 9.28, "formation_energy_eV_per_atom": -0.359, "band_gap_eV": 0.0, "magnetic_order": "none"}, "measured": ["Measured at an unlisted temperature: a = 5.486 Å (Zeitschrift für Metallkunde 53, 433, 1962; COD 1510331). The relaxed volume is 2.0% larger."], "notes_on_the_results": {"notes": ["Relaxed Zr₃Au: space group Pm-3n, 8 atoms in the primitive cell, 21.04 Å³ per atom, 9.28 g/cm³", "Neighbours: Zr has 10 Zr (2 at 2.76 and 8 at 3.38 Å) and 4 Au at 3.09 Å. Au has 12 Zr at 3.09 Å [icosahedron].", "Formation energy: −0.359 eV per atom, from hcp Zr (space group P6_3/mmc) and fcc Au (space group Fm-3m).", "Magnetism: no moments. No lower state came from starting with parallel or opposed spins.", "Band gap (PBE): none, so it is a metal. The density of states at the Fermi level, averaged over about 0.1 eV, is 1.11 per eV per atom."]}, "run_times": {"this_calculation": ["VASP, PBE single point, 6 runs (8 atoms): from 30 s (128 k-points, light settings) to 59 s (128 k-points, spin-polarised, light settings) on 16 vCPUs (AMD EPYC), summing to 4.5 min.", "VASP, PBE single point, 3 runs (16 atoms, spin-polarised, light settings): from 2.1 min (4×4×4 k-mesh) to 4.4 min (64 k-points) on 32 vCPUs, summing to 9.2 min.", "The learned potential PET-OMat, finite-difference Hessian to precondition DFT's relaxation (8 atoms): 8 s on 4 vCPUs (AMD EPYC).", "VASP, PBE relaxation (8 atoms, 128 k-points, 2 steps): 40 s on 16 vCPUs (Intel Xeon).", "VASP, PBE single point with band energies (8 atoms, 256 k-points, bands at 48 k-points): 95 s on 16 vCPUs (AMD EPYC).", "Together these used 6.7 vCPU-hours."]}}